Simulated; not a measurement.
{"formula": "Mn5Fe5Si6", "space_group": "Amm2", "property": "orbital make-up of the electronic states", "method": {"name": "r²SCAN, with Löwdin's projections of the states", "program": "our DFT code", "known_error": "In our tests on 61 crystals, our DFT code and VASP agreed within 0.05 eV on a centre and 1 point on a share nine times in ten, but another choice of orbitals often changes a share by 10 to 60% of itself, and typically moves a centre by 0.1 eV, or by 0.3 for an early metal's d and 0.7 for a metal's p."}, "notes": ["Our DFT code projects the states on free atoms' orbitals, made orthogonal by Löwdin's method, and our own script averages over energy, so counts and shares are approximate.", "A shell's centre is the mean energy of the middle 80% of its filled states, over all its element's atoms, and its marks are the means around their 10% and 90% points. Its count includes its share of the bonds, so a formally empty shell has one too.", "Energies are from the Fermi level, and states are counted down to −12 eV, or −17 for Si 3p. A shell may have gaps between its marks, so its centre is a mean and needn't be a level. Weight in a distant band can pull a mark far out, and the centre too.", "Densities of states are of both spins, and are converged to about 5%, except beside narrow peaks and in dips. Those at the Fermi level are averaged over about 0.1 eV, so beside a steep edge they take in its tail.", "The rest of the states lies in shells that aren't named, such as most elements' outer s, or in no orbital, as between the atoms. Most metals' empty p shells aren't projected on, so their neighbours' counts and shares take in part of that weight.", "The remaining notes are on the crystal's structure and ground state.", "r²SCAN puts the magnetic metals Cr, Fe and Co too low in energy beside many of their compounds, so one that has been made can seem unstable, most of all where that element is among its competing phases.", "r²SCAN can give a metal moments that are too large, or that the real one lacks, and can choose the wrong order."], "structure": {"cell": {"a": 4.766, "b": 12.017, "c": 6.709}, "sites": [["Mn", "2a", 0, 0, 0], ["Mn", "8f", 0.2496, 0.165, 0.2717], ["Fe", "2b", 0.5, 0, 0.5679], ["Fe", "4d", 0, 0.1266, 0.6441], ["Fe", "4e", 0.5, 0.1225, 0.8978], ["Si", "2a", 0, 0, 0.3781], ["Si", "2b", 0.5, 0, 0.1772], ["Si", "4d", 0, 0.1993, 0.9676], ["Si", "4e", 0.5, 0.2002, 0.5738]], "relaxed_in": "r²SCAN", "starting_structure": "a calculated one from the Alexandria database"}, "values": {"filled_shells": {"Mn 3d": {"electrons_per_atom": 6.0, "centre_eV": -2.51, "lower_mark_eV": -5.2, "upper_mark_eV": -0.8}, "Fe 3d": {"electrons_per_atom": 6.8, "centre_eV": -2.81, "lower_mark_eV": -4.8, "upper_mark_eV": -0.8}, "Si 3p": {"electrons_per_atom": 3.1, "centre_eV": -4.57, "lower_mark_eV": -8.0, "upper_mark_eV": -1.9}}, "states_at_the_fermi_level_per_eV_per_atom": 0.49, "mean_states_per_eV_per_atom_in_ranges_from_the_fermi_level": {"−1.5 to 0 eV": 0.71, "−0.3 to 0 eV": 0.55, "0 to 0.3 eV": 0.53, "0 to 1.5 eV": 0.64}, "shares_at_the_fermi_level_percent": {"Fe 3d": 47, "Mn 3d": 34, "Si 3p": 11, "the rest": 8}, "states_at_the_fermi_level_per_eV_per_atom_of_its_element": {"Mn 3d": 0.53, "Fe 3d": 0.74, "Si 3p": 0.14}}, "ground_state": {"method": "r²SCAN", "program": "our DFT code", "energy_above_hull_meV_per_atom": 93, "magnetic_order": "ferromagnetic"}, "notes_on_the_results": {"notes": ["Within 1.5 eV of the Fermi level the density of states, per eV and atom and averaged over about 0.1 eV, is highest (0.96) at the lower end of that range. Within 1.5 eV of the Fermi level it is lowest (0.47) at +0.05 eV.", "The remaining notes are on the crystal's structure and ground state.", "Another structure of this formula, one from the Materials Project in space group Amm2 too but with its atoms arranged differently, lies 83 meV per atom below the crystal."]}, "run_times": {"this_property": ["Our DFT code, r²SCAN single point with density of states (16 atoms, 288 k-points, 1,694-point k-mesh for the density of states, spin-polarised): 2.9 min on 16 vCPUs (AMD EPYC)."]}}